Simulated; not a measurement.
{"formula": "Sc0.5Mn0.5S", "space_group": "Fm-3m", "property": "random alloy", "of": {"alloy": "Sc1-xMnxS", "x": 0.5}, "method": {"name": "r²SCAN on a special quasirandom cell of 64 atoms, at 0 K and without the entropy of mixing", "program": "The DFT code, and icet 4.0 for the arrangement", "known_error": "We have no test on such alloys, and in our tests on eight alloys of two metals, the mixing energy missed the measured or fitted one by 17 meV per atom on average, and by 48 in Cu–Au."}, "notes": ["The cell's spins were started in the antiferromagnetic order that was found for MnS. No other start was tried, so a lower state may exist, and a real alloy's spins may be disordered. The mixing energy is taken from each end member's own lowest state, which for ScS has no moments.", "In our tests on metals, r²SCAN made strong magnets' moments 14% too large on average, and gave moments to many that have no magnetic order, which can also shift a mixing energy.", "Without a U, r²SCAN's gap in a compound with moments on an open d shell can be several times too narrow, or missing.", "The distances are means over each shared site's 6 nearest atoms."], "values": {"mixing_energy_meV_per_atom": 24.0, "interaction_parameter_eV_per_shared_site": 0.192, "formation_energy_eV_per_atom": -1.568, "net_spin_moment_μB_per_atom": null, "mean_sizes_of_spin_moments_in_atomic_spheres_μB": {"Mn": 4.2, "Sc": 0.07}, "density_g_per_cm3": 3.9, "volume_Å3_per_atom": 17.47, "volume_above_vegards_law_percent": 0.1, "mean_nearest_neighbour_distances_Å": {"Sc–S": 2.61, "Mn–S": 2.58}}, "structure": {"cell": {"a": 5.19}, "sites": [[{"Sc": 0.5, "Mn": 0.5}, "4a", 0, 0, 0], ["S", "4b", 0.5, 0.5, 0.5]], "relaxed_in": "r²SCAN", "starting_structure": "one between the relaxed ScS and MnS, both begun in the structure of ScS, which is a calculated one from the Materials Project"}, "ground_state": {"method": "r²SCAN", "program": "dft", "energy_above_hull_meV_per_atom": 99}, "notes_on_the_results": {"notes": ["The cell has no gap in r²SCAN, so HSE06 wasn't run.", "Among measured and predicted phases the hull is of Sc3S4 (C2/m), MnS (F-43m) and Mn, and lies 75 meV per atom below the end members in this structure, from which the mixing energy is taken.", "The mixing energy takes the end members on the cell's own k-points, and would be 23.8 meV per atom with them on their usual meshes. In our tests on small cells of metals, the k-points left errors of up to 4 meV per atom in the mixing energy.", "The cell's net moment of 0.26 μB per atom doesn't count as a value, since it depends on how this one arrangement shares the atoms between the two directions of spin.", "The structure is the supercell's average, in ScS's symmetry, and the atoms lie up to 0.08 Å from its sites. A learned potential took the relaxation's first steps, and DFT finished it.", "The formation energy is relative to antiferromagnetic δ-Mn (lower in r²SCAN than its usual form), hcp Sc (ferromagnetic in r²SCAN, unlike the real metal; the moments lower that metal by about 40 meV per Sc atom) and orthorhombic S₈.", "The MnS on the hull lies 45 meV per atom below its usual form, which is in space group Fm-3m (COD 9008675)."]}, "run_times": {"this_property": ["r²SCAN single point, 4 runs (2 atoms): from 3 s (12×12×12 k-mesh, spin-polarised, light settings) to 4 s (6×6×6 k-mesh, spin-polarised) on 4 vCPUs (AMD EPYC), summing to 13 s.", "r²SCAN relaxation, 2 runs (2 atoms, 4 steps): 4 s (14×14×14 k-mesh) and 5 s (18×18×18 k-mesh) on 4 vCPUs (AMD EPYC).", "r²SCAN single point with band energies (2 atoms, 11×11×11 k-mesh, bands at 199 k-points): 4 s on 4 vCPUs (AMD EPYC).", "The learned potential PET-OMat, first guess at the structure, which DFT may not use (2 atoms): 10 s on 4 vCPUs (Intel Xeon).", "r²SCAN single point, 15 runs: from 4 s (2 atoms, 7×7×7 k-mesh, spin-polarised) to 34 s (4 atoms, 1,600 k-points, spin-polarised) on 4 vCPUs (Intel Xeon), summing to 3.0 min.", "r²SCAN single point (64 atoms, 100 k-points, spin-polarised): 12 min on 16 vCPUs (Intel Xeon).", "r²SCAN relaxation, 5 runs (spin-polarised): from 7 s (2 atoms, 1,024 k-points, 2 steps) to 19 s (2 atoms, 18×18×18 k-mesh, 4 steps) on 4 vCPUs (Intel Xeon), summing to 67 s.", "r²SCAN relaxation (64 atoms, 45 k-points, spin-polarised, 6 steps): 9.8 min on 16 vCPUs (Intel Xeon).", "r²SCAN single point with band energies, 2 runs (4 atoms, 500 k-points, spin-polarised): 8 s (bands at 8 k-points) and 16 s (bands at 99 k-points) on 4 vCPUs (Intel Xeon).", "The learned potential PET-OMat, relaxations of the shaken end members, with the choice of their supercell (64 atoms): 20 s on 4 vCPUs (Intel Xeon).", "icet and the learned potential PET-OMat, search for a special quasirandom structure, and its relaxation to start DFT from (64 atoms): 19 s on 4 vCPUs (Intel Xeon).", "Together these used 6.3 vCPU-hours.", "Its runs, timed or not, include those on its pure end members."]}}